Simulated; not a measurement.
{"formula": "CoSb2O6", "space_group": "P-31m", "property": "dielectric response", "method": {"name": "r²SCAN+U (U = 2.3 eV on Co) finite displacements for the vibrations and the Born charges, by forces and Berry phases, and HSE06 perturbation theory for the electronic permittivity, at 0 K, in its magnetic order", "program": "dft", "known_error": "In our tests of this method on magnetic insulators in which HSE06 gave a value, most of them with a U, the electronic permittivity was typically 5% from the measured one (12 crystals, whose mean errors reached 10%), and the static one typically 7% (15, many measured at room temperature, whose mean errors reached 21%)."}, "notes": ["Perturbation theory here doesn't take r²SCAN with spin, so the electronic permittivity is HSE06's, on the same structure.", "The indices and the reflectance, at normal incidence, hold well below the gap and above the vibrations, and the polarisability is by Clausius and Mossotti's relation. A single permittivity is a mean over directions, and the single index and the reflectance follow from the mean electronic permittivity. The principal indices are listed lowest first, and the birefringence is their spread.", "Tensors have x along a and y in the plane of a and b, and a Born tensor is that of the atom at its site's listed position, with a row for each direction of the field.", "The listed frequencies are harmonic, at Γ and transverse, with each degenerate set given once. Stability away from Γ wasn't calculated.", "The values leave out spin–orbit coupling.", "The remaining notes are on the crystal's structure and ground state.", "In our tests on oxides, the gap in r²SCAN with a U missed measured ones by 0.5 eV on average, and was about as often too wide as too narrow.", "r²SCAN+U can choose the wrong magnetic order, or give one to a crystal that really has none."], "caution": "The crystal's structure or ground state is in some doubt; see the notes after the results.", "structure": {"cell": {"a": 5.193, "c": 4.481}, "sites": [["Co", "1a", 0, 0, 0], ["Sb", "2d", "1/3", "2/3", 0.5], ["O", "6k", 0.3516, 0, 0.263]], "relaxed_in": "r²SCAN+U (U = 2.3 eV on Co)", "starting_structure": "a calculated one from the Open Quantum Materials Database"}, "values": {"static_permittivity": 10.2, "electronic_permittivity": 3.85, "ionic_permittivity": 6.36, "refractive_index": 1.96, "principal_refractive_indices": [1.854, 2.013, 2.013], "birefringence": 0.159, "reflectance_below_the_gap": 0.105, "electronic_polarisability_Å3_per_formula_unit": 12.2, "static_permittivity_tensor": [[10.4, 0, 0], [0, 10.4, 0], [0, 0, 9.86]], "electronic_permittivity_tensor": [[4.05, 0, 0], [0, 4.05, 0], [0, 0, 3.44]], "born_charges_e": [{"site": "Co", "mean": 2.55, "tensor": [[2.43, 0, 0], [0, 2.43, 0], [0, 0, 2.78]]}, {"site": "Sb", "mean": 4.5, "tensor": [[5.05, 0, 0], [0, 5.05, 0], [0, 0, 3.41]]}, {"site": "O", "mean": -1.93, "tensor": [[-1.82, 0, -0.45], [0, -2.36, 0], [-0.57, 0, -1.6]]}], "infrared_active_frequencies_cm-1": [156, 185, 278, 323, 532, 548, 571], "permittivity_that_each_adds": [1.52, 0.69, 0.02, 1.87, 1.46, 0.6, 0.19], "other_optical_frequencies_cm-1": [118, 279, 332, 399, 537, 577, 643, 657, 662], "highest_polar_longitudinal_frequency_cm-1": 714}, "ground_state": {"method": "r²SCAN+U", "program": "dft", "energy_above_hull_meV_per_atom": 82, "magnetic_order": "antiferromagnetic"}, "notes_on_the_results": {"notes": ["Of the 6.36 that the ions add to the mean permittivity, 1.87 comes from the vibration at 323 cm⁻¹ (kinetic energy 88% O and 12% Sb), 1.52 from that at 156 cm⁻¹ (82% Co and 12% O) and 1.46 from that at 532 cm⁻¹ (86% O and 14% Sb). The polar vibrations' mean frequency, weighted by what each adds and taken over inverse squares, is 242 cm⁻¹.", "The lowest optical vibration's kinetic energy is 94% Sb, and the highest one's 100% O.", "The structure's symmetry forbids piezoelectricity.", "For comparison, the crystal was relaxed again and calculated wholly in PBEsol, with a U of 3.32 eV on Co. Its volume there is 0.2% smaller. Its gap on the k-mesh is then 1.67 eV. That gives a mean electronic permittivity of 4.63 and a static one of 11.6, with the lowest vibration at 109 cm⁻¹. That relaxation, and any run in PBEsol with phonons or Berry phases, count in this record's times, but not in its values.", "The remaining notes are on the crystal's structure and ground state.", "The crystal lies 82 meV per atom above another structure of this formula, a measured one (COD 1530639) in space group P4_2/mnm."]}, "run_times": {"this_property": ["r²SCAN+U finite-difference Γ-point phonons with their ground state (18 atoms, 75 k-points, spin-polarised): 1.8 min on 16 vCPUs (AMD EPYC).", "r²SCAN+U single point with Berry-phase polarisation (18 atoms, 144 k-points, spin-polarised): 15 s on 4 vCPUs (AMD EPYC).", "r²SCAN+U single point with Berry-phase polarisation, 6 runs (18 atoms, 144 k-points, spin-polarised): 22 to 39 s each on 16 vCPUs (AMD EPYC), summing to 3.0 min.", "HSE06 single point (18 atoms, 32 k-points, spin-polarised): 78 s on 16 vCPUs (AMD EPYC).", "HSE06 DFPT permittivity and Born charges with their ground state (18 atoms, 32 k-points, further k-points of its own for the field's response, spin-polarised): 2.2 min on 32 vCPUs (AMD EPYC).", "PBEsol+U single point, 5 runs (18 atoms, spin-polarised): from 7 s (48 k-points) to 18 s (245 k-points) on 4 vCPUs (AMD EPYC), summing to 47 s.", "PBEsol+U search for the lowest filling of the orbitals, 2 runs (18 atoms, 18 k-points, spin-polarised, light settings): 4 to 15 s each on 4 vCPUs (AMD EPYC).", "PBEsol+U relaxation (18 atoms, 48 k-points, spin-polarised, 6 steps): 15 s on 4 vCPUs (AMD EPYC).", "PBEsol+U single point with band energies (18 atoms, 245 k-points, bands at 52 k-points, spin-polarised): 13 s on 16 vCPUs (AMD EPYC).", "PBEsol+U single point with band energies (18 atoms, 245 k-points, bands at 9 k-points, spin-polarised): 19 s on 4 vCPUs (AMD EPYC).", "PBEsol+U DFPT Γ-point phonons, permittivity and Born charges with their ground state (18 atoms, 75 k-points, further k-points of its own for the field's response, spin-polarised): 95 s on 16 vCPUs (AMD EPYC).", "Together these used 3.4 vCPU-hours."]}}